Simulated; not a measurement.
{"formula": "Zn2TeSe", "space_group": "P3m1", "property": "surface energy and band edges", "of": {"face": "(1 0 -1 0)", "terminations": ["ZnTe, with ZnSe at 1.19 Å beneath it as cut", "ZnSe, with ZnTe at 1.20 Å beneath it as cut"]}, "method": {"name": "r²SCAN+rVV10 on a slab, with HSE06 for the band edges that are marked so", "program": "dft", "known_error": "In our tests on ten faces, ionisation energies were on average 0.4 eV off in HSE06 and 0.8 in r²SCAN, and up to 1.1 and 1.7 too low (MgO), and seven faces' affinities 0.3 and 0.4 eV off on average, and up to 0.9 and 1.2; the surface energy is untested."}, "notes": ["The cut breaks 3.5 Zn–Se (2.50 Å) and 3.5 Zn–Te (2.59 Å) bonds per nm², for the two new faces together.", "The slab's two sides differ, so its energy and stress are their means, and any pair of numbers is in the order of the terminations.", "The slab is bare and stoichiometric. A learned potential (PET-OMat) chose its cut and starting positions, from which r²SCAN+rVV10 relaxed it, with its middle held. A reconstruction may have been missed.", "The remaining notes are on the crystal's structure and ground state.", "Without spin–orbit coupling, a narrow gap in r²SCAN+rVV10 of a compound of Sb, Te, Hg or Tl can be too wide as well as too narrow.", "With spin–orbit coupling a gap in r²SCAN+rVV10 is usually too narrow, so it needn't be nearer the real one than the gap without."], "caution": "The crystal's structure or ground state is in some doubt; see the notes after the results.", "structure": {"cell": {"a": 4.139, "c": 6.809}, "sites": [["Zn", "1a", 0, 0, 0], ["Zn", "1b", "1/3", "2/3", 0.4679], ["Te", "1a", 0, 0, 0.613], ["Se", "1b", "1/3", "2/3", 0.1092]], "relaxed_in": "r²SCAN+rVV10", "starting_structure": "a calculated one from the Alexandria database", "slab": {"atoms": 24, "thickness_A": 21.5, "surface_cell": {"a": 4.14, "b": 6.81, "gamma": 90.0}}}, "values": {"mean_surface_energy_J_per_m2": 0.39, "ionisation_energy_eV": [5.34, 5.33], "electron_affinity_eV": [4.34, 4.33], "ionisation_energy_hse06_eV": [5.61, 5.58], "electron_affinity_hse06_eV": [4.11, 4.08], "mean_tensile_surface_stress_averaged_over_directions_N_per_m": 0.2, "outer_atoms_move_out_from_slab_middle_A": [{"Zn": -0.7, "Te": 0.38}, {"Zn": -0.55, "Se": -0.07}]}, "ground_state": {"method": "r²SCAN+rVV10", "program": "dft", "energy_above_hull_meV_per_atom": 36, "magnetic_order": "none"}, "notes_on_the_results": {"notes": ["The values leave out spin–orbit coupling, which takes the crystal's gap from 1.00 to 0.74 eV, and can move both band edges.", "The remaining notes are on the crystal's structure and ground state.", "Another structure of this formula, one from Alexandria in space group I-42d, lies 22 meV per atom below the crystal."]}, "run_times": {"this_property": ["The learned potential PET-OMat, first guess at the structure, which DFT may not use (4 atoms): 9 s on 4 vCPUs (Intel Xeon).", "The learned potential PET-OMat, screening and relaxations of candidate slabs, 3 runs (at most 128 atoms): from 32 s (1 face) to 2.1 min (12 faces) on 16 vCPUs (AMD EPYC), summing to 3.7 min.", "r²SCAN+rVV10 relaxation in a fixed cell, 4 runs (cell with vacuum): from 28 s (16 atoms, 24 k-points, 4 steps) to 74 s (40 atoms, 16 k-points, 4 steps) on 16 vCPUs (AMD EPYC), summing to 3.2 min.", "r²SCAN+rVV10 single point, 8 runs (cell with vacuum): from 15 s (16 atoms, 35 k-points) to 2.8 min (40 atoms, 56 k-points) on 16 vCPUs (AMD EPYC), summing to 7.0 min.", "r²SCAN+rVV10 single point, 5 runs: from 16 s (4 atoms, 280 k-points) to 85 s (4 atoms, 2,128 k-points) on 4 vCPUs (AMD EPYC), summing to 2.8 min.", "r²SCAN+rVV10 single point with band energies, 2 runs (cell with vacuum): 58 s (24 atoms, 35 k-points, bands at 26 k-points) and 97 s (40 atoms, 20 k-points, bands at 20 k-points) on 16 vCPUs (AMD EPYC).", "r²SCAN+rVV10 single point with band energies, 2 runs (4 atoms, bands at 1 k-point): 7 s (196 k-points) and 8 s (240 k-points) on 4 vCPUs (AMD EPYC).", "HSE06 single point (4 atoms, 196 k-points): 12 s on 16 vCPUs (AMD EPYC).", "HSE06 single point, 2 runs (cell with vacuum): 4.1 min (16 atoms, 12 k-points) and 12 min (28 atoms, 9 k-points) on 16 vCPUs (AMD EPYC).", "Together these used 8.9 vCPU-hours.", "These runs were for 3 cuts of its faces together."]}}